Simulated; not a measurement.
{"formula": "Ba5Dy8Zn4O21", "space_group": "I4/m", "property": "orbital make-up of the electronic states", "method": {"name": "r²SCAN, with Löwdin's projections of the states", "program": "our DFT code", "known_error": "In our tests on 61 crystals, our DFT code and VASP agreed within 0.05 eV on a centre and 1 point on a share nine times in ten, but another choice of orbitals often changes a share by 10 to 60% of itself, and typically moves a centre by 0.1 eV, or by 0.3 for an early metal's d and 0.7 for a metal's p."}, "notes": ["Our DFT code projects the states on free atoms' orbitals, made orthogonal by Löwdin's method, and our own script averages over energy, so counts and shares are approximate.", "A shell's centre is the mean energy of the middle 80% of its filled states, over all its element's atoms, and its marks are the means around their 10% and 90% points. Its count includes its share of the bonds, so a formally empty shell has one too.", "What a shell has below the lowest energy that is counted, as in the 2s bands of N, O and F, is left out, so its count can be short.", "In our tests against measurement (in arXiv:1505.05245 and arXiv:2007.11150), r²SCAN put the d states of Zn and Cd 1.6 to 3.2 eV too high.", "Energies are from the valence-band top, and states are counted down to −12 eV, or −17 for Ba 5p and Zn 3d. A shell may have gaps between its marks, so its centre is a mean and needn't be a level. Weight in a distant band can pull a mark far out, and the centre too.", "The shares of the highest filled and the lowest empty state are means over any states that are degenerate with them. Those within 0.3 eV can differ, since a flatter band nearby can outweigh that state.", "The rest of the states lies in shells that aren't named, such as most elements' outer s, or in no orbital, as between the atoms. Most metals' empty p shells aren't projected on, so their neighbours' counts and shares take in part of that weight.", "The empty d shell of Ba is projected on for the shares, and not for the counts.", "The d shells of Ba and Dy are wide enough to take in part of the neighbours' states, so their weight in the filled states can be too high.", "These states are calculated without spin–orbit coupling, which would split Ba 5p.", "The remaining notes are on the crystal's structure and ground state.", "Dy is calculated as trivalent, with its 4f electrons held in the core, so their moment and levels are left out. Its PAW file is pslibrary's, regenerated with an added f projector that was set by agreement with VASP.", "The gap in r²SCAN is usually too narrow, but the 4f levels that are left out, above all Pr's and Tb's, can really lie inside a wide gap, and make the real one narrower still."], "values": {"filled_shells": {"Ba 5p": {"electrons_per_atom": 5.9, "centre_eV": -11.12, "lower_mark_eV": -11.4, "upper_mark_eV": -10.3}, "Dy 5d": {"electrons_per_atom": 1.3, "centre_eV": -2.71, "lower_mark_eV": -4.8, "upper_mark_eV": -1.3}, "Zn 3d": {"electrons_per_atom": 9.9, "centre_eV": -4.91, "lower_mark_eV": -5.2, "upper_mark_eV": -2.5}, "O 2p": {"electrons_per_atom": 5.1, "centre_eV": -1.9, "lower_mark_eV": -4.0, "upper_mark_eV": -0.6}}, "shares_within_0.3_eV_of_the_valence_band_top_percent": {"O 2p": 83, "Zn 3d": 11, "Dy 5d": 2, "the rest": 3}, "shares_within_0.3_eV_of_the_conduction_band_bottom_percent": {"Dy 5d": 42, "Ba 5d": 38, "O 2p": 12, "Zn 3d": 1, "the rest": 7}, "shares_of_the_highest_filled_state_percent": {"O 2p": 89, "Zn 3d": 8, "the rest": 2}, "shares_of_the_lowest_empty_state_percent": {"Dy 5d": 43, "Ba 5d": 36, "O 2p": 11, "Zn 3d": 1, "the rest": 9}}, "structure": {"cell": {"a": 13.743, "c": 5.701}, "sites": [["Ba", "2a", 0, 0, 0], ["Ba", "8h", 0.1392, 0.4649, 0], ["Dy", "8h", 0.1676, 0.7527, 0], ["Dy", "8h", 0.3571, 0.5881, 0], ["Zn", "8h", 0.0406, 0.2509, 0], ["O", "2b", 0, 0, 0.5], ["O", "8h", 0.037, 0.6284, 0], ["O", "16i", 0.0476, 0.8221, 0.2491], ["O", "16i", 0.1476, 0.2583, 0.2467]], "relaxed_in": "r²SCAN", "starting_structure": "a measured one from the Crystallography Open Database"}, "ground_state": {"method": "r²SCAN", "program": "our DFT code", "energy_above_hull_meV_per_atom": 0, "magnetic_order_without_4f_moments": "none"}, "notes_on_the_results": {"notes": ["The highest energy at which Ba 5p holds most of the states is −10.76 eV, and the next band begins 5.35 eV above that."]}, "run_times": {"this_property": ["Our DFT code, r²SCAN single point with density of states, 2 runs (38 atoms, 5×5×5 k-mesh, 11×11×11 k-mesh for the density of states): 2.6 to 2.9 min each on 16 vCPUs (AMD EPYC).", "Of these, the runs added for the analysis of the shells (methods run: r²SCAN) used 46 vCPU-minutes.", "Of these, the runs added for the analysis of the band edges (methods run: r²SCAN) used 41 vCPU-minutes.", "A calculation may also rest on runs that weren't added for it."]}}